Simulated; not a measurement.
{"formula": "Y2CoAl3", "space_group": "R-3m", "property": "electric field gradients and quadrupole couplings", "method": {"name": "r²SCAN", "program": "dft", "known_error": "In our tests on 74 crystals, none a known magnet or with a U, 83 quadrupole couplings lay typically 10% from the measured ones, but small ones can be far off, and in four salts with nearly degenerate d orbitals Fe's Mössbauer splittings were mostly 1.6 to 3 times too large."}, "notes": ["The gradients are for atoms at rest. Vzz is the tensor's principal value of largest size. A coupling is the size of eQVzz/h, for the isotope's tabulated quadrupole moment Q (Stone, IAEA, INDC(NDS)-0833, 2021).", "The remaining notes are on the crystal's structure and ground state.", "r²SCAN puts the magnetic metals Cr, Fe and Co too low in energy beside many of their compounds, so one that has been made can seem unstable, most of all where that element is among its competing phases.", "r²SCAN can give a metal moments that are too large, or that the real one lacks, and can choose the wrong order."], "caution": "Some of these results are doubtful; see the notes after them.", "structure": {"cell": {"a": 5.476, "c": 13.165}, "sites": [["Y", "6c", 0, 0, 0.3747], ["Co", "3a", 0, 0, 0], ["Al", "9d", 0.5, 0, 0.5]], "relaxed_in": "r²SCAN", "starting_structure": "a calculated one from the Alexandria database"}, "values": {"sites": {"Y": {"Vzz_1e21_V_per_m2": 3.99, "asymmetry": 0.06}, "Co": {"Vzz_1e21_V_per_m2": 3.41, "asymmetry": 0.47, "isotope": "59Co", "quadrupole_coupling_size_MHz": 34.6, "highest_NQR_line_MHz": 7.25}, "Al": {"Vzz_1e21_V_per_m2": -1.54, "asymmetry": 0.91, "Vzz_axis": "along c", "isotope": "27Al", "quadrupole_coupling_size_MHz": 5.47, "highest_NQR_line_MHz": 1.47}}}, "ground_state": {"method": "r²SCAN", "program": "dft", "energy_above_hull_meV_per_atom": 32, "magnetic_order": "antiferromagnetic"}, "notes_on_the_results": {"notes": ["By Löwdin's projections, Al's p orbital along the axis of Vzz holds 0.96 electrons, and the two across it 0.76 each on average. These counts move charge from anions to cations, so they compare only between sites with like neighbours, and to about 0.03 electron. In our tests such counts followed large changes of a gradient, but not always those of about 10%.", "At Y and Co, a coarser mesh of k-points may change the gradient by up to a quarter, or by 0.04 × 10²¹ V/m² where it is small.", "The gradients are those of the magnetic state, whose order, uneven filling of the orbitals or slight distortion can give a site a gradient or an asymmetry that the structure's symmetry forbids. Where it makes a site's atoms differ, the largest is given. Vzz runs from −1.54 to −1.41 at Al. An NQR line leaves out the hyperfine field of that order, which would split it.", "Where the asymmetry is near 1, Vzz's sign and axis say little.", "The remaining notes are on the crystal's structure and ground state.", "Another structure of this formula, one built by analogy with a form of Er₂CoAl₃, in space group P6_3/mmc, lies 19 meV per atom below the crystal."]}, "run_times": {"this_property": ["r²SCAN single point with electric field gradients, 2 runs (12 atoms, spin-polarised): 23 s (405 k-points) and 58 s (864 k-points) on 16 vCPUs (Intel Xeon).", "r²SCAN single point (12 atoms, 512 k-points, spin-polarised): 50 s on 16 vCPUs (Intel Xeon).", "Together these used 35 vCPU-minutes."]}}